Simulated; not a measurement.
{"formula": "Sc2Ni2Au", "space_group": "P4/mbm", "property": "electric field gradients and quadrupole couplings", "method": {"name": "r²SCAN", "program": "our DFT code", "known_error": "These runs use's own PAW data, which differ from the ground state's."}, "notes": ["The gradients are for atoms at rest. Vzz is the tensor's principal value of largest size. A coupling is the size of eQVzz/h, for the isotope's tabulated quadrupole moment Q (Stone, IAEA, INDC(NDS)-0833, 2021).", "Spin–orbit coupling is left out, which can move the gradients at and beside Au. In our tests it moved some heavy elements' by next to nothing, and Bi's in Bi₂Se₃ by over half."], "caution": "Some of these results are doubtful; see the notes after them.", "structure": {"cell": {"a": 6.912, "c": 3.344}, "sites": [["Sc", "4g", 0.1747, 0.6747, 0], ["Ni", "4h", 0.3767, 0.8767, 0.5], ["Au", "2b", 0, 0, 0.5]], "relaxed_in": "r²SCAN", "starting_structure": "a calculated one from the Alexandria database"}, "values": {"sites": {"Sc": {"Vzz_1e21_V_per_m2": 2.39, "asymmetry": 0.16, "isotope": "45Sc", "quadrupole_coupling_size_MHz": 12.7, "highest_NQR_line_MHz": 2.71}, "Ni": {"Vzz_1e21_V_per_m2": 6.66, "asymmetry": 0.05, "isotope": "61Ni", "quadrupole_coupling_size_MHz": 26.1, "highest_NQR_line_MHz": 13.1}, "Au": {"Vzz_1e21_V_per_m2": 33.7, "asymmetry": 0.0, "Vzz_axis": "along c", "isotope": "197Au", "quadrupole_coupling_size_MHz": 446, "highest_NQR_line_MHz": 223}}}, "ground_state": {"method": "r²SCAN", "program": "our DFT code", "energy_above_hull_meV_per_atom": 53, "magnetic_order": "none"}, "notes_on_the_results": {"notes": ["By Löwdin's projections in our DFT code, Au's d orbitals hold 9.64 electrons, and dxy + dx²−y² − (dxz + dyz)/2 − dz² is −0.05, with z along the axis of Vzz. These counts move charge from anions to cations, so they compare only between sites with like neighbours, and to about 0.03 electron. A positive imbalance makes Vzz more positive, but uneven p orbitals, which aren't counted, often outweigh it.", "The gradient at Au is less sure than the known error says. Those of linear gold(I) were 11 to 38% too small, and those of square-planar gold(III) up to 1.9 mm/s off, most of all where the measured one is near zero.", "The gradient at Ni is less sure than the known error says. In our repeats of gradients over 0.3 × 10²¹ V/m² that passed our other checks, our DFT code's and VASP's sizes differed by over a quarter at 17 of 48 sites of Ni, against 4% of the sites of most other elements.", "At Sc and Ni, a coarser mesh of k-points may change the gradient by up to a quarter, or by 0.04 × 10²¹ V/m² where it is small."]}, "run_times": {"this_property": ["Our DFT code, r²SCAN single point with electric field gradients (10 atoms, 2,448 k-points): 55 s on 4 vCPUs (Intel Xeon).", "Our DFT code, r²SCAN single point with electric field gradients on a coarser k-mesh as a check (10 atoms, 1,176 k-points): 72 s on 4 vCPUs (Intel Xeon).", "Our DFT code, r²SCAN single point (10 atoms, 500 k-points): 19 s on 4 vCPUs (AMD EPYC).", "Together these used 9.7 vCPU-minutes."]}}